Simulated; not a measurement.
{"formula": "Li4Mn3Sn(PO4)4", "space_group": "Pm", "property": "magnetic ordering temperature, exchange couplings and magnons", "method": {"name": "r²SCAN+U (U = 1.7 eV on Mn) fit to collinear orders' energies, with a classical Monte Carlo", "program": "The DFT code and UppASD 6.0.2", "known_error": "On oxides and fluorides with a U it was mostly too low, and came within a quarter of the measured ordering temperature for 7 of 9 in our first test but only 1 of 11 in a second, where it gave 0.1 to 2 times the measured one, and it was far too high for a ferromagnetic iodide."}, "notes": ["These values belong to the calculated collinear order, which may well not be the real one, and another order would have others.", "The couplings are from the energies of collinear orders, with the relaxed crystal held. 13 runs were made, in cells of up to 56 atoms. The k-meshes have 18 to 30 points.", "The model leaves out anisotropy, which can hold a collinear order against a small gain.", "The Curie–Weiss temperature is much rougher than an ordering temperature, and can have the wrong sign where couplings compete.", "A coupling's neighbours are the number of such pairs that an atom of its first site has, on average.", "With the same couplings, quantum spins S would have mean-field and Curie–Weiss temperatures (S + 1)/S times as large as these classical ones.", "With a U the couplings and magnons may still be too strong. Classical spins order too low, which can hide that in the temperature.", "An element's sites are numbered as they come in the structure.", "The values leave out spin–orbit coupling.", "The remaining notes are on the crystal's structure and ground state.", "In our tests on oxides of divalent Mn or Ni, the gap in r²SCAN with a U was mostly too narrow, by up to 1.8 eV.", "r²SCAN+U can choose the wrong magnetic order, or give one to a crystal that really has none."], "caution": "Some of these results are doubtful; see the notes after them.", "values": {"curie_temperature_K": null, "mean_field_temperature_K": null, "curie_weiss_temperature_K": -36, "model_keeps_the_order": false, "magnon_bandwidth_meV": null, "mean_spins_with_what_they_induce_μB": {"Mn1": 5.0, "Mn2": 5.0, "Mn3": 5.0}, "chief_couplings": [{"pair": "Mn2–Mn3", "distance_Å": 3.92, "neighbours": 2, "spins": "opposed", "J_meV": -3.02}, {"pair": "Mn2–Mn3", "distance_Å": 3.95, "neighbours": 2, "spins": "opposed", "J_meV": -2.78}, {"pair": "Mn1–Mn1", "distance_Å": 4.77, "neighbours": 2, "spins": "parallel", "J_meV": 0.01}, {"pair": "Mn2–Mn2", "distance_Å": 4.77, "neighbours": 2, "spins": "parallel", "J_meV": -0.1}, {"pair": "Mn3–Mn3", "distance_Å": 4.77, "neighbours": 2, "spins": "parallel", "J_meV": -0.07}, {"pair": "Mn1–Mn3", "distance_Å": 5.46, "neighbours": 2, "spins": "opposed", "J_meV": -1.03}, {"pair": "Mn1–Mn2", "distance_Å": 5.61, "neighbours": 1, "spins": "parallel", "J_meV": -0.06}, {"pair": "Mn1–Mn2", "distance_Å": 6.13, "neighbours": 1, "spins": "parallel", "J_meV": -0.23}]}, "structure": {"cell": {"a": 4.772, "b": 6.111, "c": 10.961, "beta": 92.81}, "sites": [["Li", "2c", 0, 0.2575, 0], ["Li", "2c", 0.5502, 0.2399, 0.4756], ["Mn", "1a", 0.4941, 0, 0.7914], ["Mn", "1a", 0.9956, 0, 0.2649], ["Mn", "1b", 0.4825, 0.5, 0.2035], ["Sn", "1b", 0.0236, 0.5, 0.6996], ["P", "1a", 0.1401, 0, 0.5646], ["P", "1a", 0.4105, 0, 0.0845], ["P", "1b", 0.5748, 0.5, 0.9183], ["P", "1b", 0.9404, 0.5, 0.3822], ["O", "1a", 0.2577, 0, 0.4359], ["O", "1a", 0.2697, 0, 0.9541], ["O", "1a", 0.7295, 0, 0.0884], ["O", "1a", 0.8225, 0, 0.5635], ["O", "1b", 0.2589, 0.5, 0.3831], ["O", "1b", 0.2579, 0.5, 0.9277], ["O", "1b", 0.7304, 0.5, 0.0456], ["O", "1b", 0.8208, 0.5, 0.5116], ["O", "2c", 0.2769, 0.1987, 0.6358], ["O", "2c", 0.2859, 0.1999, 0.1515], ["O", "2c", 0.6806, 0.2945, 0.8502], ["O", "2c", 0.8037, 0.2978, 0.3175]], "relaxed_in": "r²SCAN+U (U = 1.7 eV on Mn)", "starting_structure": "a calculated one from the Materials Project"}, "ground_state": {"method": "r²SCAN+U", "program": "dft", "energy_above_hull_meV_per_atom": 43, "magnetic_order": "ferrimagnetic", "kind_of_order_is_decided_in_this_method": false}, "notes_on_the_results": {"notes": ["They are fitted to E = −Σ J e·e over pairs of unit vectors, so a positive J favours parallel spins. There are 8 couplings, out to 6.1 Å, which take in those of longer bonds. The fit has no separate term for 4 bonds within that reach, the shortest at 5.81 Å, so their couplings are either missing or taken in by others. The fit misses the energies by 0.00 meV per spin, where those energies span 9.1 meV per spin.", "All of one atom's couplings add up to: Mn1 +1.79, Mn2 +11.1, Mn3 +13.5 meV. In such a sum each counts as positive where it favours this order. In the model, parallel spins lie 9.1 meV per spin above this order, with the structure held.", "Cooled in UppASD, the model ends in another collinear order, 0.15 meV per spin below this order. That gain is 3.3% of the cooled state's energy. In that state the Mn1–Mn2 pairs at 6.13 Å that are parallel in this order have a mean cosine of −1.00.", "In a classical Monte Carlo (UppASD) the cooled state orders at 23 K, against 45 K in mean field. Since that state isn't the collinear order that was calculated, neither of its temperatures is given as a value. In a ferrimagnet the Curie–Weiss temperature describes only the susceptibility far above the transition, and says little about the transition itself.", "The remaining notes are on the crystal's structure and ground state.", "The magnetic order is undecided, since the lowest states are too close to rank with confidence."]}, "run_times": {"this_property": ["r²SCAN+U single point, 13 runs (spin-polarised): from 7 s (28 atoms, 30 k-points) to 39 s (56 atoms, 18 k-points) on 16 vCPUs, summing to 5.3 min.", "UppASD, classical Heisenberg Monte Carlo temperature scan with the model's ground state (3 spins and 11 couplings per cell, supercells of some thousands of spins): 59 s on 16 vCPUs (AMD EPYC).", "Together these used 1.7 vCPU-hours."]}}